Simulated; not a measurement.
{"formula": "Zr3TaSe8", "space_group": "R-3m", "property": "relaxed structure and formation energy", "method": {"name": "r²SCAN+rVV10", "program": "dft", "known_error": "On layered crystals in our tests, it missed measured formation enthalpies by 0.08 eV per atom and volumes by 1.9% on average. Its competing phases and elements may have used any of our builds. Put on one zero, their energies agreed within 0.13 meV per atom in nine of ten, but about one magnetic run in fifty ended in another state."}, "notes": ["A learned potential took the relaxation's first steps, and DFT finished it. No distortion of lower symmetry was looked for, except any that an order of spins or orbitals brings, so the crystal may be unstable against one.", "The values with spin–orbit coupling rest on a further run, with no atom moved. All the others leave it out.", "The hull is built from a list of measured and predicted phases of these elements, in the same method. Most of those were relaxed by a learned potential and then loosely by DFT, which in a few left the potential's cell as it was.", "In our tests the cohesive energies of 22 transition metals missed by 0.4 eV per atom on average, and a compound carries its elements' errors in proportion.", "The states at the Fermi level are averaged over about 0.1 eV.", "A label such as Se1 counts that element's sites, in the structure's order.", "The formation energy is relative to ω-Zr (lower in r²SCAN+rVV10 than its usual form), bcc Ta and trigonal Se."], "values": {"formation_energy_eV_per_atom": -1.375, "energy_above_hull_meV_per_atom": 37, "cohesive_energy_eV_per_atom": 5.37, "band_gap_eV": 0.0, "states_at_fermi_level_per_eV_per_atom": 0.34, "unenhanced_sommerfeld_coefficient_mJ_per_K2_per_mol_of_atoms": 0.81, "density_g_per_cm3": 5.98, "volume_Å3_per_atom": 25.13, "magnetic_order": "none", "formation_energy_with_spin_orbit_eV_per_atom": -1.374, "band_gap_with_spin_orbit_eV": 0.0, "states_at_fermi_level_with_spin_orbit_per_eV_per_atom": 0.34, "dimensions_of_bonding": 2, "is_polar": false, "nearest_neighbours_Å": {"Ta–Se": 2.61, "Zr–Se": 2.68}, "neighbours": {"Zr": "6 Se (2 at 2.68 and 4 at 2.69 Å) [ZrSe₆ octahedron]", "Ta": "6 Se at 2.61 Å [TaSe₆ octahedron, angles 87 to 93°]", "Se1": "3 Zr at 2.68 Å", "Se2": "1 Ta at 2.61 Å and 2 Zr at 2.69 Å"}, "shortest_distances_of_other_pairs_Å": {"Zr–Zr": 3.71, "Zr–Ta": 3.71}, "lowest_mixture_of_other_formulas": [{"formula": "ZrSe2", "space_group": "P-3m1", "share_of_atoms": 0.75, "formation_energy_eV_per_atom": -1.57, "structure_is_from": "the Materials Project"}, {"formula": "TaSe2", "space_group": "P6_3/mmc", "share_of_atoms": 0.25, "formation_energy_eV_per_atom": -0.938, "structure_is_from": "the Materials Project"}], "energy_above_that_mixture_meV_per_atom": 37}, "structure": {"cell": {"a": 7.414, "c": 19.007}, "sites": [["Zr", "9d", 0.5, 0, 0.5], ["Ta", "3b", 0, 0, 0.5], ["Se", "6c", 0, 0, 0.2513], ["Se", "18h", 0.1611, 0.8389, 0.5834]], "relaxed_in": "r²SCAN+rVV10", "before_relaxation": {"source": "a calculated one from the Alexandria database", "space_group": "R-3m", "cell": {"a": 7.43, "c": 20.778}, "sites": [["Zr", "9d", 0.5, 0, 0.5], ["Ta", "3b", 0, 0, 0.5], ["Se", "6c", 0, 0, 0.2455], ["Se", "18h", 0.1611, 0.8389, 0.5776]]}}, "notes_on_the_results": {"notes": ["Through its 6 Se, Zr shares edges with 4 Zr and 2 Ta. Through its 6 Se, Ta shares edges with 6 Zr.", "The strongest bonds, judged by their lengths, form layers, and the shortest contact between those is Se–Se at 3.76 Å.", "Another structure of this formula, one from Alexandria in space group C2/m, is level with the crystal, and has nearly the same volume.", "No lower state came from starting with parallel or opposed spins."]}, "run_times": {"relaxation_and_ground_state": ["The learned potential PET-MAD, first guess at the structure, which DFT may not use (12 atoms): 13 s on 4 vCPUs (Intel Xeon).", "r²SCAN+rVV10 single point, 9 runs: from 6 s (12 atoms, 5×5×5 k-mesh, light settings) to 93 s (24 atoms, 64 k-points, spin-polarised, light settings) on 4 vCPUs, summing to 5.6 min.", "r²SCAN+rVV10 relaxation (12 atoms, 5×5×5 k-mesh, 7 steps): 35 s on 4 vCPUs (Intel Xeon 6975P-C).", "r²SCAN+rVV10 relaxation (12 atoms, 7×7×7 k-mesh, 5 steps): 4 s on one H100 GPU.", "r²SCAN+rVV10 single point with band energies (12 atoms, 162 k-points, bands at 101 k-points): 21 s on 4 vCPUs (Intel Xeon 6975P-C).", "r²SCAN+rVV10 single point with density of states (12 atoms, 4×4×4 k-mesh, 8×8×8 k-mesh for the density of states): 39 s on 4 vCPUs (Intel Xeon).", "r²SCAN+rVV10+SOC single point with density of states (12 atoms, 4×4×4 k-mesh, 8×8×8 k-mesh for the density of states): 31 s on 16 vCPUs (AMD EPYC).", "Together these used 38 vCPU-minutes and 4 s of an H100."]}}